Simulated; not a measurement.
{"material": "amorphous SiO₂/largely crystalline HfO₂ with an oxide layer of 75% Sr and 25% Pr", "family": "dipole layers between amorphous silica and largely crystalline hafnia", "design": {"dopant": "Sr", "codopant": "Pr", "share": 25}, "added_cations_1e14_per_cm2": {"Pr": 1.81, "Sr": 5.44}, "method": "Learned potentials made this structure. NEP89 quenched the two films, and PET-MAD relaxed them, and then, with every mass set to 25 u, melted the middle of the stack at 5000 K, held it at 3200 K for 4.5 ps, cooled it to 1400 K in 9 ps and then to 100 K, and relaxed it. r²SCAN in our DFT code at 500 eV (PAW, Γ point, dipole correction) then relaxed it for up to 12 steps, towards 0.12 eV/Å. Atoms tagged 0 stayed where the potentials put them, and those tagged 2 moved as one body. The undoped stacks' and crystalline oxides' values were calculated beforehand in our DFT code, with the same PAW files. A threshold shift is the vacuum step of a blank, which is the same stack with a layer of HfO₂, less this stack's. The learned potential is poor for open 4f shells, so it melted La in place of Pr, and only the DFT relaxation tells the two apart. There Pr is trivalent, with its 4f electrons held in the core, so their levels are left out of the gap.", "check_against_measurements": "This method missed its check: for six elements, differences between mean shifts were 0.32 V off, where 0.25 was allowed and predicting no change gives 0.44. That supports a large change's direction, and not its size. The other quantities are unchecked. No measured shift was compared for Pr. Measured with Sr alone, in other stacks: the most negative of five caps of unknown dose (Kirsch et al., Applied Physics Letters, 2008), whose shifts were 0.25 to 0.6 V in size (Sivasubramani et al., VLSI Symposium 2007).", "limits": "There is no silicon channel, gate metal or fixed charge, and the layer was put at the interface by hand. The potentials have no explicit long-range electrostatics. PET-MAD's energies favour large dipoles more than r²SCAN's do, so it probably exaggerates differences between layers. The slab's free faces can set its gap. The melt's height is fixed by an assumed volume for each oxide, which the added thickness mostly repeats.", "note": "This is one small glass. Its step scatters from glass to glass by 0.6 to 1.2 V, depending on the layer, so only the mean of many is a prediction. A state's shares are as our DFT code divides it among the atoms, and another division would give other shares.", "caution": "Some of these results are doubtful; see the notes after them.", "zero_of_the_shifts": "The blank only adds HfO₂ to HfO₂, which should shift nothing, yet its vacuum step lies 0.26 ± 0.05 V from that of the stack with no layer, for an unknown cause. So the zero of these shifts is unsure by about that much, and those from the blank were mostly more negative than the measured ones.", "threshold_shift_of_all_cells_V": {"mean": -0.888, "standard_error": 0.077, "cells": 127, "mean_from_the_stack_with_no_layer": -0.621}, "r2SCAN": {"vacuum_step_hafnia_less_silica_eV": -0.087, "slab_gap_eV": 3.84, "highest_filled_state_shares": {"Si": 0.0, "O": 0.93, "Hf": 0.03, "Pr": 0.0, "Sr": 0.04}, "lowest_empty_state_shares": {"Si": 0.15, "O": 0.67, "Hf": 0.02, "Pr": 0.09, "Sr": 0.07}, "threshold_shift_V": -2.005, "largest_force_left_eV_per_angstrom": 0.04, "dopants": {"Pr": {"effective_coordination_number": 4.21, "oxygen_bond_angstrom": 2.343, "share_of_its_oxygens_on_Si": 0.67, "share_of_its_oxygens_on_Hf": 0.33}, "Sr": {"effective_coordination_number": 5.46, "oxygen_bond_angstrom": 2.551, "share_of_its_oxygens_on_Si": 0.62, "share_of_its_oxygens_on_Hf": 0.46}}, "Si_O_Si_bridges": 41, "oxygens_on_one_Si": 14, "O_O_bonds": 0}, "structure_from_the_learned_potentials": {"cell_angstrom": [10.5, 10.5, 29.0], "elements": "Si O Si Si Si O O O O Si O O Si O O O O O Si O O Si O O Si Si O Si O Si O O O O Si O O Si O Si O O O Si Si O Si Si Si O Si O O O Si O O O O O O O O Si O O O O O Si O O O Hf Hf Hf Hf Hf Hf O Hf O Hf O O O O O Hf Hf O O O O Hf O O O Hf O O O O O Hf O O O O Hf Hf Hf Hf O O O O O O O O Hf O Hf O O O Hf O O O O Hf O O O O Hf O Hf O O Hf O O Pr Sr Sr O Sr O Sr Sr Sr O O Pr O O O O", "tags": "11110110001110111110001100100110001001000111100100111100011001000011011112122121111121212221122221111212121121221211221111211221112211222222122211111111111111111", "positions_angstrom": [[7.51, 2.907, 15.585], [8.758, 9.971, 12.45], [8.843, 8.428, 12.012], [2.674, 7.838, 9.229], [8.864, 7.868, 6.291], [10.145, 2.468, 12.023], [2.128, 7.233, 10.605], [5.533, 2.681, 6.628], [7.373, 4.471, 5.988], [2.384, 2.802, 8.844], [8.667, 7.263, 13.1], [9.194, 4.21, 10.251], [4.872, 4.364, 11.7], [10.433, 10.126, 8.519], [6.04, 8.593, 9.004], [8.87, 1.145, 9.764], [8.181, 4.378, 15.207], [3.194, 1.766, 9.829], [7.427, 7.672, 9.2], [9.747, 3.645, 5.339], [7.304, 3.575, 8.432], [9.928, 2.061, 5.719], [8.043, 8.23, 10.575], [2.156, 9.213, 12.16], [4.35, 5.27, 8.748], [6.373, 3.944, 7.138], [3.47, 9.257, 9.3], [0.784, 9.171, 7.507], [3.167, 4.187, 8.629], [1.886, 5.096, 12.85], [3.4, 4.681, 12.377], [6.188, 0.344, 5.609], [8.029, 0.079, 7.455], [1.421, 7.861, 8.192], [0.04, 3.56, 10.91], [2.064, 2.247, 7.38], [4.922, 0.519, 7.962], [4.232, 1.4, 11.021], [10.311, 8.581, 6.37], [8.949, 4.845, 6.121], [3.718, 6.763, 8.827], [10.427, 8.256, 11.482], [8.746, 2.122, 16.399], [8.392, 4.703, 8.95], [5.001, 9.852, 9.12], [1.906, 10.106, 6.824], [2.13, 1.106, 6.247], [4.878, 8.296, 14.854], [5.07, 1.144, 6.462], [5.334, 5.141, 7.479], [2.763, 10.222, 13.276], [4.588, 6.708, 14.784], [3.704, 9.373, 14.304], [7.496, 6.027, 9.334], [7.746, 10.481, 5.849], [3.649, 1.097, 5.663], [9.071, 6.394, 5.616], [4.996, 4.993, 10.204], [5.066, 2.712, 11.467], [9.815, 1.931, 7.348], [0.899, 1.515, 5.248], [3.522, 0.831, 12.351], [9.45, 4.824, 7.678], [9.256, 0.728, 8.287], [8.181, 7.773, 7.776], [7.981, 8.925, 5.409], [1.609, 6.732, 13.083], [5.148, 8.729, 16.398], [8.751, 1.072, 5.132], [1.406, 7.806, 11.9], [5.285, 0.268, 10.469], [0.988, 2.953, 9.7], [1.795, 9.063, 20.064], [7.065, 9.228, 23.439], [5.283, 7.846, 18.29], [8.815, 6.644, 22.34], [5.313, 1.393, 22.338], [3.621, 4.993, 19.692], [5.313, 6.642, 22.341], [6.95, 6.462, 18.174], [7.036, 5.25, 19.775], [3.67, 1.02, 18.16], [9.035, 2.211, 18.408], [3.719, 6.32, 18.169], [1.812, 0.023, 23.809], [3.588, 3.614, 18.095], [0.068, 5.236, 21.861], [1.778, 6.351, 20.089], [0.064, 9.231, 23.44], [1.813, 6.643, 22.345], [0.06, 10.485, 21.856], [3.353, 8.852, 18.2], [8.558, 3.894, 19.497], [3.562, 10.48, 21.854], [0.064, 3.979, 23.442], [7.065, 2.506, 22.05], [1.811, 2.829, 23.865], [5.283, 6.404, 20.227], [8.765, 7.711, 18.358], [1.88, 1.131, 20.158], [8.806, 6.397, 20.178], [8.815, 8.08, 23.867], [0.155, 0.959, 18.235], [5.313, 0.021, 23.81], [7.079, 10.303, 19.732], [0.065, 7.761, 22.05], [8.747, 7.692, 16.267], [7.089, 1.261, 18.3], [8.812, 0.022, 23.814], [3.514, 10.229, 19.775], [8.815, 1.393, 22.339], [3.564, 9.229, 23.438], [0.105, 10.132, 19.77], [1.814, 8.083, 23.868], [5.297, 1.162, 20.183], [6.258, 8.565, 14.073], [7.066, 10.479, 21.854], [3.563, 7.755, 22.052], [5.311, 9.131, 19.843], [8.809, 9.113, 19.918], [5.525, 3.883, 19.621], [5.28, 2.334, 18.345], [0.063, 2.513, 22.047], [1.851, 2.411, 18.386], [1.843, 3.909, 19.897], [7.065, 7.756, 22.051], [8.811, 5.271, 23.811], [1.776, 7.557, 18.429], [8.861, 1.132, 20.194], [10.356, 6.212, 18.118], [5.314, 2.829, 23.864], [3.56, 5.228, 21.858], [0.02, 4.942, 19.669], [0.116, 3.535, 18.149], [7.061, 5.23, 21.856], [3.563, 2.506, 22.051], [5.312, 5.27, 23.814], [3.562, 3.977, 23.441], [8.815, 2.83, 23.867], [1.811, 1.395, 22.336], [1.884, 2.199, 16.424], [5.314, 8.08, 23.865], [7.064, 3.977, 23.439], [1.814, 5.272, 23.821], [1.573, 0.382, 14.084], [10.331, 6.278, 15.627], [0.233, 0.312, 11.098], [0.267, 2.371, 14.711], [6.075, 4.81, 12.611], [7.622, 1.639, 11.934], [1.731, 7.05, 16.419], [2.418, 10.292, 16.369], [7.478, 9.913, 15.693], [3.339, 5.027, 16.032], [1.477, 4.511, 14.286], [0.89, 4.74, 11.625], [6.948, 6.186, 14.179], [7.126, 9.027, 18.085], [6.176, 3.071, 16.587], [0.127, 8.772, 18.144], [7.271, 1.903, 14.339]]}, "structure_after_r2SCAN": {"cell_angstrom": [10.5, 10.5, 29.0], "elements": "Si O Si Si Si O O O O Si O O Si O O O O O Si O O Si O O Si Si O Si O Si O O O O Si O O Si O Si O O O Si Si O Si Si Si O Si O O O Si O O O O O O O O Si O O O O O Si O O O Hf Hf Hf Hf Hf Hf O Hf O Hf O O O O O Hf Hf O O O O Hf O O O Hf O O O O O Hf O O O O Hf Hf Hf Hf O O O O O O O O Hf O Hf O O O Hf O O O O Hf O O O O Hf O Hf O O Hf O O Pr Sr Sr O Sr O Sr Sr Sr O O Pr O O O O", "tags": "11110110001110111110001100100110001001000111100100111100011001000011011112122121111121212221122221111212121121221211221111211221112211222222122211111111111111111", "positions_angstrom": [[7.609, 3.133, 15.336], [8.766, 10.077, 12.415], [8.896, 8.542, 11.967], [2.687, 7.851, 9.205], [8.864, 7.868, 6.291], [10.188, 2.587, 12.012], [2.134, 7.269, 10.578], [5.533, 2.681, 6.628], [7.373, 4.471, 5.988], [2.384, 2.802, 8.844], [8.811, 7.36, 13.042], [9.19, 4.255, 10.243], [4.904, 4.422, 11.665], [10.433, 10.126, 8.519], [6.051, 8.616, 9.015], [8.888, 1.18, 9.752], [8.264, 4.582, 14.888], [3.18, 1.755, 9.807], [7.435, 7.696, 9.203], [9.747, 3.645, 5.339], [7.304, 3.575, 8.432], [9.928, 2.061, 5.719], [8.09, 8.27, 10.546], [2.278, 9.31, 12.044], [4.35, 5.27, 8.748], [6.373, 3.944, 7.138], [3.48, 9.266, 9.269], [0.784, 9.171, 7.507], [3.167, 4.187, 8.629], [1.914, 5.236, 12.742], [3.423, 4.78, 12.299], [6.188, 0.344, 5.609], [8.029, 0.079, 7.455], [1.421, 7.861, 8.192], [0.065, 3.652, 10.88], [2.064, 2.247, 7.38], [4.922, 0.519, 7.962], [4.244, 1.457, 10.994], [10.311, 8.581, 6.37], [8.949, 4.845, 6.121], [3.718, 6.763, 8.827], [10.485, 8.44, 11.425], [8.879, 2.428, 16.152], [8.381, 4.724, 8.942], [5.003, 9.865, 9.129], [1.906, 10.106, 6.824], [2.13, 1.106, 6.247], [4.952, 8.44, 14.592], [5.07, 1.144, 6.462], [5.334, 5.141, 7.479], [2.77, 10.33, 13.209], [4.645, 6.857, 14.458], [3.72, 9.54, 14.257], [7.493, 6.048, 9.33], [7.746, 10.481, 5.849], [3.649, 1.097, 5.663], [9.071, 6.394, 5.616], [5.045, 5.042, 10.174], [5.077, 2.78, 11.384], [9.815, 1.931, 7.348], [0.899, 1.515, 5.248], [3.522, 0.984, 12.343], [9.45, 4.824, 7.678], [9.256, 0.728, 8.287], [8.181, 7.773, 7.776], [7.981, 8.925, 5.409], [1.613, 6.866, 13.013], [5.436, 8.747, 16.104], [8.751, 1.072, 5.132], [1.447, 7.945, 11.833], [5.275, 0.296, 10.468], [0.989, 2.989, 9.682], [2.001, 9.382, 19.75], [7.262, 9.566, 23.138], [5.486, 8.108, 18.066], [9.012, 6.982, 22.039], [5.509, 1.73, 22.036], [3.809, 5.298, 19.414], [5.51, 6.979, 22.04], [7.168, 6.749, 17.876], [7.242, 5.553, 19.482], [3.84, 1.313, 17.867], [9.222, 2.526, 18.143], [3.876, 6.598, 17.877], [2.009, 0.36, 23.507], [3.765, 3.906, 17.844], [0.265, 5.573, 21.559], [1.962, 6.672, 19.8], [0.261, 9.568, 23.138], [2.01, 6.98, 22.043], [0.257, 10.822, 21.554], [3.588, 9.146, 17.901], [8.754, 4.215, 19.209], [3.758, 10.817, 21.552], [0.261, 4.316, 23.14], [7.262, 2.843, 21.748], [2.008, 3.166, 23.564], [5.48, 6.742, 19.905], [8.966, 8.039, 18.069], [2.058, 1.45, 19.861], [9.008, 6.724, 19.874], [9.012, 8.417, 23.566], [0.348, 1.257, 17.908], [5.51, 0.358, 23.509], [7.271, 10.619, 19.44], [0.262, 8.098, 21.748], [8.93, 8.034, 15.996], [7.273, 1.604, 18.049], [9.008, 0.359, 23.513], [3.726, 10.535, 19.48], [9.012, 1.73, 22.038], [3.761, 9.566, 23.137], [0.306, 10.453, 19.48], [2.01, 8.42, 23.567], [5.47, 1.487, 19.89], [6.254, 8.739, 13.69], [7.262, 10.816, 21.553], [3.76, 8.092, 21.751], [5.513, 9.456, 19.581], [9.014, 9.439, 19.619], [5.722, 4.21, 19.319], [5.443, 2.628, 18.078], [0.26, 2.85, 21.745], [2.039, 2.724, 18.123], [2.024, 4.232, 19.615], [7.262, 8.093, 21.749], [9.008, 5.608, 23.51], [1.994, 7.859, 18.136], [9.08, 1.452, 19.899], [10.559, 6.522, 17.807], [5.511, 3.166, 23.562], [3.757, 5.565, 21.557], [0.209, 5.27, 19.376], [0.304, 3.844, 17.865], [7.258, 5.567, 21.554], [3.76, 2.843, 21.749], [5.508, 5.608, 23.512], [3.759, 4.315, 23.14], [9.012, 3.167, 23.566], [2.008, 1.732, 22.035], [2.082, 2.501, 16.146], [5.511, 8.417, 23.563], [7.261, 4.314, 23.138], [2.01, 5.609, 23.519], [1.488, 0.443, 13.912], [10.504, 6.585, 15.348], [0.287, 0.445, 11.139], [0.324, 2.587, 14.584], [6.117, 4.834, 12.568], [7.635, 1.769, 11.831], [1.914, 7.424, 16.112], [2.279, 10.546, 16.246], [7.584, 10.061, 15.317], [3.446, 5.217, 15.789], [1.494, 4.684, 14.176], [0.921, 4.866, 11.518], [6.988, 6.339, 14.012], [7.304, 9.335, 17.814], [6.281, 3.368, 16.302], [0.345, 9.1, 17.842], [7.347, 2.042, 14.169]]}, "notes_on_the_results": {"known_limit": "Where our DFT code holds a lanthanide's 4f shell in the core, it uses pslibrary's PAW files with an added f projector. That projector was set by agreement with VASP, so a repeat in VASP isn't wholly independent. "}, "run_times": ["melt and quench of 2 cells with the learned potential PET-MAD, 64 runs (161 atoms): 2,069 to 5,123 s each on 4 vCPUs (AMD EPYC, Intel Xeon).", "r²SCAN relaxation in our DFT code, 127 runs (161 atoms): 134 to 1,292 s each on 16 vCPUs (AMD EPYC, Intel Xeon).", "HSE06 single point in our DFT code, 4 runs (161 atoms): 418 to 782 s each on 16 vCPUs (AMD EPYC, Intel Xeon)."]}